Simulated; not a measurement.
{"formula": "Ba3Si6O9N4", "space_group": "P3", "property": "lattice thermal conductivity", "of": {"temperature_K": 300}, "method": {"name": "the phonons' Boltzmann equation with three-phonon, four-phonon and isotope scattering, and wave-like tunnelling between branches, on forces from r²SCAN", "program": "The DFT code, phono3py 4.13 and FourPhonon 1.3, with our own scripts for the force constants", "known_error": "In our test of r²SCAN near 300 K on 44 crystals that are bonded in three dimensions, it lay typically 13% above single crystals' measured values and 50% above polycrystals', and one in ten was off by a factor of 2."}, "notes": ["The crystal is taken as perfectly ordered, and any mixing of its elements on one kind of site, as in a solid solution, would usually lower the conductivity, and greatly if their masses differ widely.", "The conductivity is a mean over directions, for the perfect lattice as it is at 0 K, whether or not that survives to this temperature.", "The force constants were fitted to the forces in 92 randomly displaced supercells, with Born charges found by perturbation theory with r²SCAN.", "The strongest bonds set the cubic forces' share, which says little of a loosely held atom.", "The carriers' medians are weighted by the heat that each mode carries, and that of the free path needn't be the product of the other two. These medians follow whichever modes still carry the heat, so more scattering can raise them.", "Branches are counted from the lowest at each wavevector.", "The phonons' mesh has 343 wavevectors, and a listed mode's share of the heat is that of all its equivalent wavevectors together. The modes nearest Γ also stand for the longer waves that the mesh misses, so their shares, and those of the lowest frequencies, depend on the mesh.", "Tunnelling between branches is in the conductivity, and is left out of the shares of the heat and of the medians.", "The grains' walls are taken to scatter every phonon. The values by axis within one grain have the bulk crystal's tunnelling.", "An element's sites are numbered in the order in which the structure lists them.", "Wavevectors q are in the reciprocal axes of the conventional cell.", "The remaining notes are on the crystal's structure and ground state.", "The gap in r²SCAN is typically 20 to 30% too narrow, by our tests."], "structure": {"cell": {"a": 7.256, "c": 6.796}, "sites": [["Ba", "1a", 0, 0, 0], ["Ba", "1b", "1/3", "2/3", 0.1277], ["Ba", "1c", "2/3", "1/3", 0.1891], ["Si", "3d", 0.0403, 0.7868, 0.4843], ["Si", "3d", 0.451, 0.0738, 0.6962], ["O", "3d", 0.0097, 0.7205, 0.257], ["O", "3d", 0.1188, 0.4107, 0.5447], ["O", "3d", 0.3924, 0.016, 0.9226], ["N", "1a", 0, 0, 0.5333], ["N", "3d", 0.4251, 0.2942, 0.6319]], "relaxed_in": "r²SCAN", "starting_structure": "a calculated one from the Materials Project"}, "values": {"conductivity_W_per_m_K": 3.3, "conductivity_by_axis_W_per_m_K": {"a": 3.7, "b": 3.7, "c": 2.6}, "isotopically_pure_conductivity_W_per_m_K": 3.4, "conductivity_in_100_nm_grains_W_per_m_K": 2.3, "conductivity_by_axis_within_one_100_nm_grain_W_per_m_K": {"a": 2.7, "b": 2.7, "c": 1.6}, "frequency_below_which_heat_is_carried_in_100_nm_grains_cm-1": {"50%": 63, "90%": 450}, "percent_of_heat_by_the_lowest_three_branches_in_100_nm_grains": 54, "lattice_thermal_diffusivity_mm2_per_s": 1.7, "isochoric_heat_capacity_MJ_per_m3_K": 1.91, "heat_carriers": {"median_free_path_nm": 42, "median_speed_km_per_s": 2.7, "median_lifetime_ps": 11, "percent_of_heat_capacity_that_carries_half_the_heat": 0.49}, "frequency_below_which_heat_is_carried_cm-1": {"50%": 48, "90%": 322}, "percent_of_heat_by_frequency_cm-1": {"0 to 100": 75, "100 to 200": 11, "200 to 300": 3, "300 to 400": 3, "400 to 500": 3, "500 to 600": 2, "over 600": 3}, "percent_of_heat_by_branch": {"1": 24, "2": 24, "3": 20, "4": 2, "5": 1, "6": 1, "7 to 66": 26}, "modes_that_carry_the_most_heat": [{"branch": 3, "at": "q = (1/7, 0, 0)", "equivalent_wavevectors": 6, "frequency_cm-1": 48, "speed_km_per_s": 5.1, "lifetime_ps": 23, "percent_of_heat": 8.2}, {"branch": 1, "at": "q = (1/7, 0, 0)", "equivalent_wavevectors": 6, "frequency_cm-1": 23, "speed_km_per_s": 2.9, "lifetime_ps": 52, "percent_of_heat": 6.3}, {"branch": 2, "at": "q = (1/7, 0, 0)", "equivalent_wavevectors": 6, "frequency_cm-1": 32, "speed_km_per_s": 3.9, "lifetime_ps": 29, "percent_of_heat": 6.3}, {"branch": 3, "at": "q = (0, 0, 1/7)", "equivalent_wavevectors": 2, "frequency_cm-1": 38, "speed_km_per_s": 5.3, "lifetime_ps": 45, "percent_of_heat": 6.0}, {"branch": 2, "at": "q = (1/7, 0, 1/7)", "equivalent_wavevectors": 6, "frequency_cm-1": 35, "speed_km_per_s": 3.5, "lifetime_ps": 27, "percent_of_heat": 3.9}, {"branch": 2, "at": "q = (0, 1/7, 1/7)", "equivalent_wavevectors": 6, "frequency_cm-1": 39, "speed_km_per_s": 4.0, "lifetime_ps": 19, "percent_of_heat": 3.6}, {"branch": 1, "at": "q = (0, 1/7, 1/7)", "equivalent_wavevectors": 6, "frequency_cm-1": 34, "speed_km_per_s": 2.7, "lifetime_ps": 36, "percent_of_heat": 3.1}, {"branch": 1, "at": "q = (1/7, 0, 1/7)", "equivalent_wavevectors": 6, "frequency_cm-1": 33, "speed_km_per_s": 2.7, "lifetime_ps": 34, "percent_of_heat": 3.0}], "heat_capacity_weighted_anharmonic_linewidth_percent_of_frequency": 1.6, "cubic_forces_at_classical_thermal_displacements_percent_of_harmonic": 13, "four_phonon_percent_of_heat_carrying_phonons_scattering": 6, "tunnelling_percent_of_conductivity": 9}, "ground_state": {"method": "r²SCAN", "program": "dft", "energy_above_hull_meV_per_atom": 0, "magnetic_order": "none"}, "notes_on_the_results": {"notes": ["The conductivity would be 6% higher without four-phonon scattering, and unchanged in the relaxation-time approximation.", "Our own correction for the longest sound waves, which phono3py's mesh samples poorly, gives 17% of the conductivity.", "Tunnelling isn't calculated again for the mean values without four-phonon scattering, with one isotope of each element and in grains, but is held at 0.31 W/(m K).", "By the fitted force constants, the lowest optical mode at Γ is 68 cm⁻¹, moving the atoms mostly along c, with 95% of its kinetic energy on Ba (66% on Ba2 and 26% on Ba3); and the lowest mode of the waves that double the cell, at M, is 59 cm⁻¹, with 74% of its kinetic energy on Ba (41% on Ba3 and 27% on Ba1) and 15% on O.", "A separate calculation of its harmonic spectrum, by frozen waves, found no imaginary mode at its own wavevectors."]}, "run_times": {"this_property": ["Drawing of randomly displaced supercells: 3 s on 4 vCPUs (Intel Xeon).", "r²SCAN single point, 78 runs: from 8 s (110 atoms, 2 k-points) to 26 s (110 atoms, 2×2×2 k-mesh) on 16 vCPUs (AMD EPYC), summing to 17 min.", "r²SCAN single point, 18 runs: from 14 s to 23 s (both of those: 66 atoms, 4 k-points) on 4 vCPUs (AMD EPYC), summing to 5.9 min.", "r²SCAN DFPT permittivity and Born charges with their ground state (22 atoms, 4×4×4 k-mesh, further k-points of its own for the field's response): 13 s on 16 vCPUs (AMD EPYC).", "phono3py and FourPhonon, phonon Boltzmann transport with three-phonon scattering and randomly sampled four-phonon processes, after a fit of force constants to given forces (22 atoms, 343 three-phonon q-points): 8.8 min on 16 vCPUs (Intel Xeon).", "Together these used 7.3 vCPU-hours."]}}